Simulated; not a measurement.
{"material": "amorphous Fe₆₆B₁₇C₉Co₈", "nominal_atomic_percent": {"B": 17.0, "C": 9.0, "Co": 8.0, "Fe": 66.0}, "how_its_cells_were_made": "The learned potential PET-OMat-S 1.0 cooled 4 melts of about 100 atoms (starting temperature 2300 to 3100 K) at 64 to 84 K/ps, with its pressure corrected to DFT's, to 45% of their starting temperature, and then to 300 K in a few ps. VASP, in r²SCAN at one k-point, with collinear spin from a ferromagnetic start, then relaxed each glass's atoms and volume at 0 K. So fast a quench leaves more disorder than a real glass has, and the composition may really crystallise or unmix.", "cell": "Number 4 of 4. One cell's values scatter about the glass's.", "atoms_in_the_cell": {"B": 18, "C": 9, "Co": 8, "Fe": 68}, "structure": {"method": "A learned potential's quench, relaxed in r²SCAN by VASP.", "cubic_cell_side_angstrom": 10.129, "positions_angstrom": {"B": [[3.28, 5.11, 3.58], [7.16, 5.84, 5.37], [4.93, 0.62, 3.63], [2.26, 7.63, 9.2], [7.37, 0.98, 7.96], [7.77, 2.83, 5.66], [3.17, 0.39, 0.82], [0.26, 3.7, 7.03], [9.16, 6.16, 8.52], [0.3, 10.07, 8.37], [4.28, 9.61, 6.99], [6.91, 2.28, 0.29], [8.0, 9.39, 1.4], [9.98, 2.69, 0.33], [3.67, 3.75, 9.76], [3.32, 0.93, 7.02], [7.52, 6.16, 3.64], [9.83, 7.92, 6.49]], "C": [[0.94, 9.43, 4.23], [0.08, 6.54, 1.97], [6.47, 4.55, 7.75], [7.31, 8.89, 6.2], [5.51, 8.77, 9.86], [2.03, 2.94, 2.07], [4.15, 1.87, 4.32], [8.39, 3.19, 2.71], [5.66, 4.37, 2.29]], "Co": [[4.05, 7.86, 5.88], [5.61, 6.76, 9.76], [6.99, 2.92, 8.55], [6.91, 5.76, 1.74], [7.64, 0.65, 5.97], [0.64, 7.6, 3.38], [3.84, 2.73, 6.06], [3.18, 2.22, 8.51]], "Fe": [[4.42, 6.14, 1.92], [9.13, 2.09, 7.02], [2.24, 9.31, 7.47], [5.38, 6.04, 4.1], [9.17, 6.08, 0.48], [3.36, 5.8, 9.85], [2.15, 4.19, 7.76], [0.87, 1.25, 3.83], [8.23, 3.74, 0.82], [6.28, 8.09, 1.61], [8.01, 7.19, 6.99], [4.7, 8.6, 3.4], [9.86, 3.63, 4.97], [1.05, 5.85, 9.34], [5.98, 4.03, 5.99], [1.64, 5.29, 2.11], [2.97, 7.11, 3.74], [3.69, 8.25, 0.78], [7.03, 10.04, 3.18], [1.45, 8.06, 5.54], [0.35, 0.12, 6.18], [3.7, 3.83, 1.7], [0.18, 3.16, 2.37], [6.86, 0.2, 10.04], [1.17, 1.25, 1.17], [6.1, 1.92, 4.8], [2.49, 6.61, 7.32], [5.71, 6.34, 6.91], [1.57, 2.22, 6.25], [3.03, 0.21, 5.02], [0.27, 5.8, 6.9], [4.14, 7.91, 8.4], [5.44, 1.4, 7.36], [1.37, 5.44, 4.71], [8.61, 1.42, 1.59], [8.97, 8.99, 4.88], [3.66, 5.16, 5.73], [4.74, 3.7, 3.86], [8.25, 4.61, 6.79], [7.32, 4.11, 4.01], [9.58, 4.03, 8.89], [0.92, 1.86, 8.71], [3.32, 1.53, 2.55], [4.25, 0.03, 9.12], [7.78, 7.92, 9.74], [8.52, 7.64, 2.44], [0.24, 7.92, 8.46], [9.67, 9.51, 0.18], [1.31, 7.6, 0.95], [6.28, 2.33, 2.29], [9.24, 5.18, 2.88], [8.81, 1.47, 9.34], [8.6, 9.48, 7.78], [6.2, 9.03, 7.81], [7.36, 5.43, 9.12], [8.58, 1.7, 4.04], [6.87, 7.83, 4.61], [4.59, 4.41, 8.06], [4.99, 0.09, 1.58], [9.15, 6.45, 4.94], [2.31, 3.28, 4.03], [1.87, 9.67, 9.72], [5.71, 4.19, 0.35], [1.67, 3.66, 0.21], [9.75, 9.7, 2.62], [5.59, 9.67, 5.4], [4.79, 2.01, 0.13], [2.29, 9.39, 2.58]]}}, "density": {"method": "The volume that VASP's r²SCAN gave after the learned potential's quench.", "known_error": "Against 31 measured amorphous metals it was 3% high on average, and its root-mean-square error in a change was 9%.", "g_per_cm3": 7.31}}